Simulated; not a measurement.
{"compound": "Hf(C8H16NO)4", "formula": "C32H64HfN4O4", "g_per_mol": 747.4, "ligands_with_charges_guessed_from_their_bond_lengths": {"C8H16NO": "CC(C)N=C([O-])C(C)(C)C, bound by 1 N and 1 O in the start"}, "crystal": "This packing is hypothetical. The start is the measured structure of Zr(C8H16NO)4 (at 150 K, Amanda L. Catherall et al., 2016, doi:10.1039/C6TC03631G; COD 7235121), with its Zr replaced by Hf. A real crystal of the compound, if there is one, may pack or join in another way, which would probably make it less volatile. As it's used here, it's in Cc and is made of molecules, with 2 C32H64HfN4O4 in a primitive cell.", "method": "Plane-wave PAW DFT in VASP 6.6.1, at 520 eV, without spin–orbit coupling. rev-vdW-DF2 relaxed the crystal, with its cell and in its starting symmetry unless a mode at Γ proved clearly unstable, and the free molecule. r²SCAN-D4, r²SCAN+rVV10 and, in all but the dearest crystals, PBE0-D4 are single points on those structures. The compound is taken to stay this crystal and to evaporate whole: melting, other crystal forms, the loss of a ligand and decomposition weren't calculated, so a value doesn't show that it can be sublimed. Each molecule is in a cube that keeps it over 9 Å from its images, with a dipole correction. The crystal's k-mesh is 2×2×2 for its energies, in a primitive cell of 12.1×12.5×12.5 Å, and repeats over at least 10.5 Å for its relaxation. PBE0's exact exchange is cut off at 7 Å in both phases. No larger or smaller molecule was tried in the vapour. Every method shares rev-vdW-DF2's harmonic vibrations. The crystal has no thermal expansion or disorder, which overstates the entropy of sublimation and the pressure. The gas is ideal, with one conformer and any mirror image. Above its melting point the real pressure is the liquid's, which is lower. The vibrations come from finite differences, of 0.015 Å in the gas and 0.015 Å in the crystal, in a cell of 210 atoms at one k-point, with Phonopy and no dipole–dipole correction. Imaginary modes count as real, and none as under 8 cm⁻¹. By our own approximation, each group that can turn has a weak further spring, so that its entropy tends to a free rotor's and doesn't grow without limit.", "known_errors": ["In a check against measurements, rev-vdW-DF2 met our marks for enthalpies and temperatures, but missed our mark for changes between like compounds. They're mostly halides, carbonyls, cyclopentadienyls and β-diketonates, with no amide or alkoxide. Some vibrations, single points and gases' shapes were redone after its first scores.", "On 69 measured crystals the enthalpy's mean error was 13% in rev-vdW-DF2, 13% in r²SCAN-D4, 19% in r²SCAN+rVV10 and 11% in PBE0-D4, with biases of +8%, +3%, +17% and +3%. Part of that is the measurements', as two of one compound differ by 13% on average, in the 39 that have several. In rev-vdW-DF2 the change between 92 like pairs was off by 14 kJ/mol (81% of its mean size), with the right sign in 40 of the 53 changes of 10 kJ/mol or more.", "On 29, the kelvins at which a measured pressure is reached were off by 8%, 12%, 8% and 12%, in that order of methods, and the pressures by a mean 1.0, 1.6, 1.0 and 1.7 powers of ten. For the 16 metal-organics, hypothetical packings included, log10 of the calculated pressure over the measured one averaged +1.2, +1.9, +0.1 and +2.4, and 9 M(acac)3's entropies of sublimation were 12 to 20% too high, which r²SCAN+rVV10's high enthalpies offset.", "Hypothetical packings were off by 24% in 25 enthalpies and 15% in 6 temperatures, in rev-vdW-DF2. The worst temperature, ZrBr4's, was off by -44%.", "A second DFT program, our DFT code, repeated 44 early crystals' static energies on the same structures. It differed by a mean 1.5% in r²SCAN+rVV10, but was always lower in rev-vdW-DF2: by 4 to 7% for compounds with carbon, and by up to 18% for halides.", "In small crystals, 680 eV (six tested) or finer grids (five) moved the static energies by 0.6% at most. Another 3 Å on the least vacuum and the mesh's least repeat (eleven) moved them by up to 0.3%, or 2% in SbI3. A larger cell for the vibrations moved six crystals' entropies by up to 1.6%, and their lowest optical modes by up to 7%, but in 39 whose first cell had forces of over 0.04 eV/Å it moved the entropy by up to 6%, and in 17 of those a low mode by 10 to 58%. ", "For a random 30 early molecules of over 35 atoms, a longer search of the gas's shapes, from another seed, gained at most 0.6 kJ/mol (0.3% of the static energy). "], "spin": {"net_unpaired_electrons": "0", "about": "No other spin of the crystal's own molecule was calculated."}, "sublimation": [{"change": "Hf(C8H16NO)4, crystal → Hf(C8H16NO)4, gas", "static_energy_kJ_per_mol": {"rev-vdW-DF2": 162.3, "r²SCAN-D4": 135.3, "r²SCAN+rVV10": 165.9, "PBE0-D4": 127.4, "range": "38.5 kJ/mol, 26% of their mean size"}, "enthalpy_at_298_K_kJ_per_mol": {"rev-vdW-DF2": 158.8, "r²SCAN-D4": 131.8, "r²SCAN+rVV10": 162.4, "PBE0-D4": 123.9, "range": "38.5 kJ/mol, 27% of their mean size"}, "entropy_at_298_K_and_1_bar_J_per_mol_K": 251, "zero_point_change_kJ_per_mol": -3.0}], "vapour_pressure_over_the_crystal": {"°C": [25, 200, 250, 300], "log10_Pa": {"r²SCAN-D4": [-5.0, 4.9, 6.0], "r²SCAN+rVV10": [-10.3, 0.1, 1.8, 3.2], "PBE0-D4": [-3.6, 4.4, 5.6, 6.7]}, "K_at_which_it_is_133_Pa_(1_Torr)": {"rev-vdW-DF2": 522, "r²SCAN-D4": 432, "r²SCAN+rVV10": 534, "PBE0-D4": 406, "range": "128 K, 27% of their mean size"}}, "parts_of_the_first_static_energy_kJ_per_mol": {"parting_the_rigid_molecules_in_rev-vdW-DF2": 169.1, "their_relaxing_in_the_gas_in_rev-vdW-DF2": -6.7, "the_D4_term_of_r²SCAN-D4": 104.3, "the_D4_term_of_PBE0-D4": 157.3}, "in_rev-vdW-DF2": {"mean_bonds_Å": {"relaxed_crystal": {"Hf–O": 2.198, "Hf–N": 2.289}, "gas": {"Hf–O": 2.191, "Hf–N": 2.288}}, "crystal": {"density_g_per_cm3": 1.389, "short_contacts_between_molecules_Å": {"H···H": 2.19, "C···H": 2.86, "C···C": 3.5}, "lowest_optical_modes_at_Γ_cm-1": "20 31 32 34 36 37 37 38 40 44 45 47", "space_group": "Cc", "hall_symbol": "C -2yc", "cell_Å_and_degrees": [20.0, 14.969, 12.096, 90.0, 99.183, 90.0], "fractional_sites": "Hf 0.0164 0.2415 0.5774; O 0.9933 0.2870 0.4033; O 0.0679 0.1178 0.6429; O 0.0563 0.3786 0.5824; O 0.9455 0.1824 0.6781; N 0.9644 0.1494 0.4376; N 0.1199 0.2031 0.5357; N 0.0663 0.3060 0.7420; N 0.9158 0.3093 0.5928; C 0.3877 0.5351 0.4910; C 0.9991 0.9927 0.4298; C 0.1416 0.2367 0.3472; C 0.1977 0.3262 0.5144; C 0.1210 0.2035 0.8875; C 0.0149 0.2867 0.9121; C 0.8678 0.4029 0.4319; C 0.9085 0.4717 0.6191; C 0.9428 0.3037 0.1866; C 0.8594 0.1870 0.2165; C 0.9756 0.1438 0.1757; C 0.6544 0.4807 0.6839; C 0.7420 0.5986 0.6801; C 0.6915 0.5167 0.5027; C 0.1124 0.5368 0.6475; C 0.0690 0.5070 0.8263; C 0.1848 0.4507 0.7967; C 0.8241 0.3115 0.7845; C 0.2721 0.7242 0.6102; C 0.3373 0.6464 0.7750; C 0.4396 0.5581 0.4151; C 0.1715 0.2344 0.4718; C 0.0808 0.2900 0.8629; C 0.8758 0.3893 0.5585; C 0.9355 0.2106 0.2367; C 0.6772 0.5572 0.6138; C 0.1108 0.4676 0.7411; C 0.8331 0.2327 0.7055; C 0.9644 0.2130 0.3624; C 0.1213 0.1287 0.5946; C 0.0775 0.3809 0.6905; C 0.8990 0.2441 0.6564; H 0.4103 0.5435 0.5795; H 0.3699 0.4658 0.4770; H 0.3435 0.5798 0.4731; H 0.9816 0.9247 0.4054; H 0.5360 0.5121 0.3754; H 0.5246 0.4924 0.5173; H 0.1270 0.1690 0.3166; H 0.1787 0.2634 0.2974; H 0.0962 0.2792 0.3340; H 0.1566 0.3756 0.5020; H 0.2389 0.3484 0.4701; H 0.2176 0.3230 0.6045; H 0.0931 0.1470 0.8439; H 0.1302 0.1902 0.9784; H 0.1705 0.2085 0.8585; H 0.9864 0.3497 0.8960; H 0.0261 0.2763 0.0033; H 0.9829 0.2315 0.8740; H 0.9176 0.4124 0.4062; H 0.8359 0.4620 0.4075; H 0.8435 0.3444 0.3869; H 0.9135 0.4644 0.7107; H 0.8775 0.5313 0.5938; H 0.9593 0.4820 0.5970; H 0.9221 0.3022 0.0964; H 0.9961 0.3249 0.1963; H 0.9151 0.3543 0.2269; H 0.8308 0.2307 0.2654; H 0.8394 0.1972 0.1270; H 0.3488 0.6174 0.2367; H 0.9731 0.0747 0.2055; H 0.0293 0.1634 0.1853; H 0.9551 0.1446 0.0856; H 0.6413 0.5054 0.7633; H 0.6959 0.4318 0.7026; H 0.6097 0.4461 0.6387; H 0.7632 0.6522 0.6342; H 0.7811 0.5464 0.6992; H 0.7320 0.6262 0.7603; H 0.6449 0.4895 0.4538; H 0.7276 0.4609 0.5216; H 0.7137 0.5643 0.4496; H 0.1427 0.5132 0.5849; H 0.1352 0.5991 0.6850; H 0.0611 0.5522 0.6036; H 0.0159 0.5170 0.7878; H 0.0893 0.5728 0.8547; H 0.0697 0.4654 0.9011; H 0.1898 0.4007 0.8641; H 0.2066 0.5139 0.8334; H 0.2158 0.4285 0.7343; H 0.7801 0.2984 0.8266; H 0.8156 0.3758 0.7408; H 0.8690 0.3184 0.8498; H 0.7646 0.2832 0.5555; H 0.2783 0.6658 0.5575; H 0.2253 0.7143 0.6461; H 0.3457 0.5875 0.7245; H 0.2894 0.6370 0.8077; H 0.8789 0.1494 0.8464; H 0.4143 0.5524 0.3277; H 0.7150 0.6884 0.4831; H 0.1116 0.3450 0.9046; H 0.8247 0.3821 0.5806"}, "gas": {"Hf(C8H16NO)4": {"search": "The learned potential OrbMol-v2 relaxed 40 shaken starts, with any groups turned, and no other isomer tried. DFT relaxed the shape that it has in the crystal's start, and the potential's lowest. They ended within 0.3 kJ/mol.", "ligand_atoms_at_bonding_distance": "Hf has 4 N and 4 O", "dipole_D": 0.01, "symmetry_within_0.3_Å": {"symmetry_number": 4, "is_chiral": true}, "lowest_modes_cm-1": "21 31 36 42 42 44 54 56 59 70 72 75", "structure_Å": "Hf 0.000 0.000 0.000; O -0.696 -1.826 -0.990; O -1.161 1.586 0.969; O 1.136 -1.574 1.017; O 0.722 1.814 -0.995; N -1.640 0.063 -1.595; N -1.607 -0.483 1.556; N 1.567 0.502 1.590; N 1.680 -0.082 -1.552; C -1.860 2.228 -2.746; C -3.695 1.360 -1.262; C -3.256 -2.259 1.180; C -1.296 -2.636 2.708; C 1.228 2.669 2.708; C 3.226 2.273 1.234; C 1.928 -2.261 -2.670; C 3.726 -1.375 -1.151; C -1.841 -3.579 -2.642; C -1.885 -1.664 -4.242; C -3.813 -2.057 -2.641; C -2.752 2.985 2.588; C -2.344 1.117 4.192; C -4.271 1.012 2.545; C 2.685 -2.953 2.693; C 4.205 -0.980 2.664; C 2.238 -1.065 4.264; C 3.878 2.025 -2.569; C 1.992 1.612 -4.214; C 1.908 3.547 -2.638; C -2.581 0.977 -2.242; C -2.299 -1.608 2.184; C 2.243 1.635 2.222; C 2.636 -1.004 -2.164; C -2.281 -2.116 -2.820; C -2.809 1.458 2.760; C 2.739 -1.424 2.848; C 2.352 2.082 -2.788; C -1.553 -1.240 -1.784; C -1.858 0.799 1.744; C 1.814 -0.777 1.800; C 1.598 1.218 -1.760; H -1.364 2.747 -1.914; H -2.580 2.911 -3.223; H -1.091 1.962 -3.487; H -4.445 1.995 -1.761; H -4.202 0.465 -0.869; H -3.266 1.920 -0.418; H -3.964 -1.520 0.772; H -3.831 -3.065 1.663; H -2.679 -2.689 0.348; H -0.665 -3.009 1.890; H -1.830 -3.481 3.171; H -0.637 -2.186 3.467; H 0.618 3.032 1.869; H 1.750 3.520 3.173; H 0.550 2.228 3.455; H 2.670 2.693 0.383; H 3.944 1.530 0.853; H 3.789 3.086 1.721; H 1.179 -2.005 -3.435; H 1.411 -2.770 -1.845; H 2.660 -2.950 -3.121; H 4.222 -0.475 -0.757; H 4.488 -2.016 -1.624; H 3.275 -1.925 -0.312; H -2.353 -4.202 -3.393; H -2.098 -3.958 -1.642; H -0.757 -3.692 -2.771; H -0.795 -1.727 -4.382; H -2.360 -2.330 -4.981; H -2.195 -0.634 -4.467; H -4.234 -1.062 -2.831; H -4.101 -2.363 -1.624; H -4.281 -2.760 -3.349; H -1.735 3.370 2.741; H -3.422 3.455 3.325; H -3.073 3.289 1.581; H -2.387 0.042 4.413; H -2.990 1.638 4.918; H -1.309 1.455 4.357; H -4.919 1.571 3.240; H -4.429 -0.058 2.728; H -4.604 1.237 1.521; H 3.032 -3.269 1.698; H 1.664 -3.336 2.825; H 3.337 -3.414 3.452; H 4.564 -1.218 1.652; H 4.835 -1.530 3.382; H 4.359 0.092 2.838; H 2.275 0.013 4.472; H 2.864 -1.577 5.012; H 1.199 -1.401 4.406; H 4.365 2.719 -3.273; H 4.304 1.027 -2.736; H 4.141 2.343 -1.549; H 2.307 0.579 -4.418; H 0.905 1.673 -4.381; H 2.485 2.269 -4.948; H 0.827 3.658 -2.796; H 2.439 4.160 -3.384; H 2.140 3.937 -1.637; H -3.045 0.486 -3.112; H -2.893 -1.253 3.041; H 2.816 1.291 3.098; H 3.123 -0.523 -3.028"}}}, "run_times": ["r²SCAN single point on a molecule, to choose its spin, in VASP (105 atoms): 74 s on 32 vCPUs (Intel Xeon).", "rev-vdW-DF2 relaxation of a crystal and its cell in VASP (210 atoms): 1,040 s on 32 vCPUs (AMD EPYC).", "rev-vdW-DF2 force constants of a crystal by finite differences in VASP, 11 runs (210 atoms): 2,451 to 11,357 s each on 32 vCPUs (AMD EPYC, Intel Xeon).", "phonons and free energies from the force constants, in Phonopy (210 atoms): 10 s on 4 vCPUs (AMD EPYC).", "single points on a crystal, up to r²SCAN+rVV10, in VASP (210 atoms): 1,315 s on 32 vCPUs (AMD EPYC).", "single points on a crystal, up to PBE0, in VASP (210 atoms): 15,480 s on 32 vCPUs (AMD EPYC).", "rev-vdW-DF2 single point on a molecule in its crystal's shape, in VASP (105 atoms): 198 s on 32 vCPUs (AMD EPYC).", "a search of a molecule's shapes, with the learned potential OrbMol-v2 (105 atoms): 1,134 s on 8 vCPUs (AMD EPYC).", "rev-vdW-DF2 relaxation of a molecule in VASP, 2 runs (105 atoms): 1,579 to 3,155 s each on 32 vCPUs (AMD EPYC, Intel Xeon).", "rev-vdW-DF2 force constants of a molecule by finite differences in VASP, 9 runs (105 atoms): 1,406 to 2,431 s each on 32 vCPUs (AMD EPYC, Intel Xeon).", "single points on a molecule, up to r²SCAN+rVV10, in VASP (105 atoms): 733 s on 32 vCPUs (AMD EPYC).", "single points on a molecule, up to PBE0, in VASP (105 atoms): 2,933 s on 32 vCPUs (AMD EPYC)."]}